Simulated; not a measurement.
{"formula": "Sr2OsH6", "space_group": "Fm-3m", "property": "spin–orbit splittings at the band edges", "method": {"name": "r²SCAN with spin–orbit coupling", "program": "dft", "known_error": "In our tests on 11 semiconductors with no atom heavier than tellurium, r²SCAN's split-off energies were typically 5% under the measured ones (in Carrier and Wei, arXiv:cond-mat/0403409), while its gaps are usually too narrow, and its spin splittings have had only one test against measurement (Sakano et al., arXiv:1205.3005)."}, "notes": ["The bands, and so the gap, were made self-consistent with spin–orbit coupling, with no atom moved.", "The crystal has an inversion, which with time reversal keeps every level twofold, so no band's spins are split.", "The remaining notes are on the crystal's structure and ground state.", "The gap in r²SCAN is typically 20 to 30% too narrow, by our tests.", "With spin–orbit coupling a gap in r²SCAN is usually too narrow, so it needn't be nearer the real one than the gap without."], "structure": {"cell": {"a": 7.617}, "sites": [["Sr", "8c", 0.25, 0.25, 0.25], ["Os", "4a", 0, 0, 0], ["H", "24e", 0.2263, 0, 0]], "relaxed_in": "r²SCAN", "starting_structure": "a calculated one from the Materials Project"}, "values": {"r²SCAN_gap_without_the_coupling_eV": 2.78, "r²SCAN_gap_with_the_coupling_eV": 2.53, "valence_top_at": "Γ", "conduction_bottom_at": "X", "valence_split_off_energy_eV": 0.45, "valence_spin_splitting_meV": 0, "valence_spin_splitting_coefficient_α_eV_Å": 0, "conduction_spin_splitting_meV": 0, "conduction_spin_splitting_coefficient_α_eV_Å": 0}, "ground_state": {"method": "r²SCAN", "program": "dft", "energy_above_hull_meV_per_atom": 0, "magnetic_order": "none"}, "notes_on_the_results": {"notes": ["Without the coupling, the valence edge at Γ is a threefold level. With it, the edge there is twofold, counting spins, and a fourfold level lies 449 meV lower, which is the split-off energy. The coupling has the reverse of its sign in p orbitals, so papers often give this energy a minus sign.", "Without the coupling, the conduction edge isn't a threefold level that lies clear of the other bands, so it gets no split-off energy."]}, "run_times": {"this_property": ["r²SCAN+SOC single point with band energies (9 atoms, 5×5×5 k-mesh, with a search for the band edges over many further k-points): 6 s on 16 vCPUs (AMD EPYC)."]}}